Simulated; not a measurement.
{"step": "H2* → 2 H*", "face": "C54-TiSi₂(131)", "about": "Part of a network of reactions for the thermal atomic layer deposition of TiSi2 on itself. The slab was cut from the crystal at rev-vdW-DF2's lattice (a = 4.805, b = 8.267, c = 8.541 Å), and is 7.5 Å thick, with its lowest 50% of atoms held and Si and Ti outermost. In rev-vdW-DF2 its surface energy is 10% above that of the lowest face that was tried, (111), at chemical potentials midway between those of the film's equilibria with its two neighbouring solids. In rev-vdW-DF2's tests of this slab with Cl, CO and an adatom, a finer k-mesh than the energies' moved an energy of adsorption by up to 0.01 eV (0.8%), a wider cell (where the site was the same) by 0.008 eV (0.5%), and more held layers by 0.01 eV (0.7%), where the percentages are of those energies' mean size. By rev-vdW-DF2's static energies this ending would take up more Si even at the film's Si-poor limit, so a lone fragment here binds to a face that would probably be partly covered. The film is taken to be this form of the crystal, though it may grow in another, or be amorphous.", "method": "Plane-wave PAW DFT in our DFT code. rev-vdW-DF2 made the structures and vibrations, from starts that learned potentials proposed, and r²SCAN+rVV10, optB88-vdW and RPBE are single points on those structures. optB88-vdW is close kin to rev-vdW-DF2, so their agreement shows little, and RPBE has no dispersion, so it binds large fragments too weakly. A star marks what is adsorbed. Each fragment is alone in its cell on a clean face, where a film that grows is crowded and rough. Energies are electronic, with no zero-point energy unless they say so. The slab is Ti24Si48, with its lowest 36 atoms held, in a cell of 1.11 nm² by 22.5 Å, with a dipole correction. Its k-mesh is 2×2 shifted for structures and 3×3 shifted for energies, which are extrapolated from a Gaussian smearing of 0.2 eV. Each energy had a search for lower electronic states. rev-vdW-DF2's also tested for a magnet, and the other methods have spin only where it found one. Wavenumbers are with the slab held still, so by the reduced mass the stretch of a bond to one of its atoms is too low, by up to about half where that atom is much the lighter. Reactants and products are each at their lowest found, and apart, from runs that aren't among those timed here. For a metal complex that any cycle doses, a whole silane, H2, O2, O3 and N2O, that is only among the forms in which it lands from the gas. Free molecules and solids were relaxed in rev-vdW-DF2 too, in cells and meshes of their own, and each method has one cutoff for them and the slab. Atoms count as bonded within 1.22 times the sum of their covalent radii plus 0.1 Å, and hollows of different stacking aren't told apart.", "search": "The learned potential PET-MAD began 18 scans and 40 guesses with the bonds half made, and refined the lowest, which it also tried at 24 other places. Another learned potential climbed from 32 copies of the lowest tops. DFT tried 4 of the lowest paths, and a lower one may exist. Moves between sites and conformers are taken to be faster than the step. One calculator jumped between all these structures, which is the likely cause of any warning on its trajectory's energy.", "known_errors": ["Against 15 barriers of small molecules on Ru, Rh, Ir and NiAl, derived from measurements (three are those of functionals that match molecular beams, one of them RPBE), the mean absolute error was 0.41 eV (46% of the mean size) in rev-vdW-DF2, 0.50 (55%) in r²SCAN+rVV10, 0.35 (39%) in optB88-vdW and 0.16 (18%) in RPBE. On average rev-vdW-DF2 put the 7 from the gas 0.56 eV (77%) too low, the 5 splittings on the surface 0.29 eV (31%) too low and the 3 recombinations 0.28 eV (22%) too high. In rev-vdW-DF2, 29 differences between them of over 0.2 eV (0.87 on average) were 58% off, and 86% had the right sign. So rev-vdW-DF2 missed our pass mark (0.2 eV and 25%, with differences under 50% off and 85% right in sign). RPBE met it. Trends between faces are barely tested. No measured case had a halogen, a precursor or a large ligand, or was on Mo or a silicide.", "A random 162 steps were searched again on PET-MAD alone, about three times as hard and from another seed. In rev-vdW-DF2 its top was over 0.1 eV lower (about 14% of a typical barrier) in 24, and that much higher in 11. Only 10 of the lower ones were converged saddles that lead to the products, and those were at most 0.5 eV lower.", "As a test of the program alone, VASP made r²SCAN+rVV10 single points on the same structures for 1099 steps of smaller fragments without spin. Its barriers differed from our DFT code's by a mean 0.004 eV (0.6% of their mean size), and by at most 0.03."], "outcome": "The top is a saddle that was converged on DFT's forces, with a negative curvature along its mode. DFT relaxations from its two sides gave the structures before and after it. Those could stop at 0.05 eV/Å, so either may be a shelf and no true minimum.", "top_above_the_reactants_eV": {"rev-vdW-DF2": 0.43, "r²SCAN+rVV10": 0.42, "optB88-vdW": 0.51, "RPBE": 0.48, "range": "0.09 eV, 20% of their mean size (0.09 eV without RPBE)"}, "top_above_the_free_molecule_eV": {"rev-vdW-DF2": 0.05, "r²SCAN+rVV10": -0.01, "optB88-vdW": 0.13, "RPBE": 0.3, "range": "0.31 eV, 253% of their mean size (0.14 eV without RPBE)", "signs": "too near zero to tell"}, "reaction_energy_eV": {"rev-vdW-DF2": -0.09, "r²SCAN+rVV10": -0.08, "optB88-vdW": -0.07, "RPBE": -0.02, "range": "0.07 eV, of values near zero (0.02 eV without RPBE)", "signs": "too near zero to tell"}, "rates": {"about": "By transition-state theory, at kT/h over the highest in free energy of the top and the two sides, with no tunnelling, diffusion or count of equivalent paths. Where two fragments meet, a constant is per site, and is to be multiplied by both coverages. The adsorbate's atoms vibrate harmonically on a rigid slab, with imaginary modes and those under 50 cm⁻¹ raised to that, which understates the entropy of what is loosely bound.", "°C": [200, 300, 400], "forward": {"rev-vdW-DF2_zero_point_change_to_the_top_eV": -0.07, "rev-vdW-DF2_prefactor_over_the_top_at_300_°C_per_s": "7.0e+11", "log10_rate_constant_per_s": {"rev-vdW-DF2": [8.0, 8.7, 9.1], "r²SCAN+rVV10": [8.2, 8.8, 9.2], "optB88-vdW": [7.2, 8.0, 8.5], "RPBE": [7.6, 8.3, 8.8], "range": [1.0, 0.8, 0.7], "range_without_RPBE": [1.0, 0.8, 0.7]}}, "backward": {"rev-vdW-DF2_zero_point_change_to_the_top_eV": -0.04, "rev-vdW-DF2_prefactor_over_the_top_at_300_°C_per_s": "9.6e+12", "log10_rate_constant_per_s": {"rev-vdW-DF2": [7.7, 8.7, 9.4], "r²SCAN+rVV10": [7.9, 8.9, 9.5], "optB88-vdW": [7.2, 8.2, 9.0], "RPBE": [8.0, 8.9, 9.6], "range": [0.8, 0.7, 0.6], "range_without_RPBE": [0.7, 0.7, 0.5]}}, "from_the_gas": {"about": "Of an ideal gas that is trapped at every collision, and then either leaves or takes this step, on 15 sites a nm².", "collisions_per_site_and_s_at_10_Pa": [57000.0, 52000.0, 48000.0], "log10_chance_per_collision": {"rev-vdW-DF2": [-2.3, -2.2, -2.2], "r²SCAN+rVV10": [-1.8, -1.8, -1.8], "optB88-vdW": [-3.2, -3.0, -2.8], "RPBE": [-5.1, -4.5, -4.1], "range": [3.3, 2.7, 2.3], "range_without_RPBE": [1.4, 1.2, 1.0]}}}, "in_rev-vdW-DF2": {"apart": {"H2*": "H to 1 Ti (×2)", "H*": "H to 2 Ti"}, "along_the_path": {"before": {"eV_against_the_top_on_the_structures_mesh": -0.21, "parting_H1–H2_Å": 0.82, "bonded": "H to 1 Ti (×2)"}, "top": {"eV_against_the_top_on_the_structures_mesh": 0.0, "parting_H1–H2_Å": 1.12, "bonded": "H to 1 Ti (×2)"}, "after": {"eV_against_the_top_on_the_structures_mesh": -0.42, "parting_H1–H2_Å": 2.15, "bonded": "H to 2 Ti; H to 1 Si and 1 Ti"}}, "at_the_top": {"bonds_to_the_slab_Å": {"H1–Ti(s)": [1.84], "H2–Ti(s)": [1.84]}, "bader_charge_e": -0.51, "bader_charges_e": {"H1": -0.29, "H2": -0.22}, "work_function_eV": {"clean": 4.38, "with_it": 4.31}, "d_band_centre_of_the_bonded_atoms_when_clean_eV": 1.23, "largest_move_of_a_slab_atom_Å": 0.18, "wavenumbers_cm-1": "944i 530 644 753 1295 1533", "structure_Å": "H1 0.00 0.00 1.02; H2 -0.32 -1.07 1.05; Ti(s) 0.61 -0.81 -0.52"}}, "run_times": ["a search for a fragment's poses with the learned potential PET-MAD (74 atoms): 267 s on 16 vCPUs (Intel Xeon).", "a search for a step's saddles with the learned potential PET-MAD (74 atoms): 553 s on 16 vCPUs (AMD EPYC).", "rev-vdW-DF2 search for a saddle and its ends in our DFT code, with the learned potential PET-MAD choosing the steps, 2 runs (74 atoms): 294 to 811 s each on 16 vCPUs (Intel Xeon).", "rev-vdW-DF2 relaxation of a slab in our DFT code (72 atoms): 31 s on 16 vCPUs (AMD EPYC).", "rev-vdW-DF2 single point on a slab in our DFT code, with a search for lower electronic states, 3 runs (72 to 74 atoms): 17 to 332 s each on 16 vCPUs (AMD EPYC, Intel Xeon).", "r²SCAN+rVV10 single point on a slab in our DFT code, with a search for lower electronic states, 2 runs (72 to 74 atoms): 97 to 279 s each on 16 vCPUs (AMD EPYC, Intel Xeon).", "optB88-vdW single point on a slab in our DFT code, with a search for lower electronic states, 2 runs (72 to 74 atoms): 41 to 44 s each on 16 vCPUs (AMD EPYC, Intel Xeon).", "RPBE single point on a slab in our DFT code, with a search for lower electronic states, 2 runs (72 to 74 atoms): 33 to 38 s each on 16 vCPUs (AMD EPYC, Intel Xeon).", "searches for saddles and their ends with a learned potential, and not DFT (74 atoms): 15 s on one shared H100.", "rev-vdW-DF2 force constants of an adsorbate by finite differences in our DFT code (74 atoms): 220 s on 16 vCPUs (AMD EPYC)."]}